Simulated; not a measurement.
{"formula": "MnAlTe4", "space_group": "P2/m", "property": "one free layer's structure and bands, and the energy to peel it off the crystal", "method": {"name": "r²SCAN+rVV10", "program": "dft", "known_error": "Layers with moments or a Hubbard U are all but untested against measurement, and in our tests of r²SCAN+rVV10 on others its exfoliation energies lay within the wide scatter of measurements for three crystals and 35% under the one measurement for a fourth, and of gapless layers only graphene has been compared, whose work function it put 0.3 eV too low."}, "notes": ["Energies are for each Å² that the layer has in the crystal.", "The layer's values leave out spin–orbit coupling.", "The free layer keeps the order of spins that it has within the crystal, though the crystal as a whole is antiferromagnetic, and no other was tried.", "r²SCAN can give a metal moments that the real one lacks, so the layer's may be false, and so may the bands that it has with them.", "The shortest contact between the crystal's layers is Te–Te.", "The layer was relaxed with about 14 Å of vacuum between its images, keeping its symmetry, and wasn't tested for distortions or unstable vibrations. Its cell is converged to about 0.3% by its stress, with any steps made between relaxations in fixed cells.", "The space group and the ground state are the bulk crystal's, as are the sizes of the errors in the later notes, though their warnings about the method hold for the layer too.", "The remaining notes are on the crystal's structure and ground state.", "r²SCAN+rVV10 can give a metal moments that are too large, or that the real one lacks, and can choose the wrong order."], "caution": "Some of these results are doubtful; see the notes after them.", "structure": {"free_layer": {"layer_group_in_its_standard_setting": "p2/m11", "cell": {"a": 3.711, "b": 6.602, "gamma": 90.0}, "columns": ["element", "x", "y", "height_Å", "moment_within_its_sphere_μB"], "atoms": [["Mn", 0.0, 0.0, 0.0, 3.39], ["Al", 0.5, 0.5, 0.0, 0.04], ["Te", 0.0, 0.6786, -1.668, -0.08], ["Te", 0.5, 0.1611, -1.62, -0.12], ["Te", 0.5, 0.8389, 1.62, -0.12], ["Te", 0.0, 0.3214, 1.668, -0.08]], "relaxed_in": "r²SCAN+rVV10"}, "bulk_crystal": {"cell": {"a": 6.638, "b": 3.8, "c": 6.837, "beta": 108.16}, "sites": [["Mn", "1a", 0, 0, 0], ["Al", "1f", 0, 0.5, 0.5], ["Te", "2m", 0.2507, 0, 0.7554], ["Te", "2n", 0.2452, 0.5, 0.238]], "relaxed_in": "r²SCAN+rVV10", "starting_structure": "a calculated one from the Alexandria database"}}, "values": {"exfoliation_energy_meV_per_Å2": 19.9, "exfoliation_energy_meV_per_atom": 86, "exfoliation_energy_from_a_better_stacking_meV_per_Å2": 22.1, "layer_band_gap_eV": 0.0, "layer_states_at_fermi_level_per_eV_per_atom": 0.29, "layer_work_function_eV": 5.34, "layer_magnetic_order": "ferromagnetic", "layer_net_moment_μB_per_formula_unit": 2.89, "layer_thickness_between_outermost_nuclei_Å": 3.34, "layer_strain_when_freed_percent": {"least": -3.4, "greatest": -2.3}, "layer_spacing_in_the_crystal_Å": 6.31, "shortest_contact_between_layers_Å": 3.84}, "ground_state": {"method": "r²SCAN+rVV10", "program": "dft", "energy_above_hull_meV_per_atom": 82, "magnetic_order": "antiferromagnetic"}, "notes_on_the_results": {"notes": ["By an estimate from runs of rigid layers, the crystal would gain 2.2 meV/Å² by sliding its layers to another stacking."]}, "run_times": {"this_property": ["r²SCAN+rVV10 single point, 12 runs (spin-polarised): from 12 s (6 atoms, 135 k-points, cell with vacuum) to 2.3 min (12 atoms, 720 k-points) on 16 vCPUs (AMD EPYC), summing to 16 min.", "r²SCAN+rVV10 relaxation in a fixed cell, 5 runs (6 atoms, 120 k-points, spin-polarised, cell with vacuum): from 13 s (4 steps) to 25 s (5 steps) on 16 vCPUs (AMD EPYC), summing to 92 s.", "r²SCAN+rVV10 single point with band energies (6 atoms, 135 k-points, bands at 176 k-points, spin-polarised, cell with vacuum): 25 s on 16 vCPUs (AMD EPYC).", "Together these used 4.9 vCPU-hours."]}}